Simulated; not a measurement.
{"formula": "CaB2O(OH)6·2H2O", "space_group": "P-1", "property": "surface energy and band edges", "of": {"face": "(1 0 0)", "termination": "half a plane of H, with O at 0.20 Å, H at 0.56 Å, half a plane of H at 1.15 Å and H at 1.31 Å beneath it as cut"}, "method": {"name": "r²SCAN+rVV10 on a slab, with HSE06 for the band edges that are marked so", "program": "dft", "known_error": "In our tests on ten faces, ionisation energies were on average 0.4 eV off in HSE06 and 0.8 in r²SCAN, and up to 1.1 and 1.7 too low (MgO), and seven faces' affinities 0.3 and 0.4 eV off on average, and up to 0.9 and 1.2; the surface energy is untested."}, "notes": ["The band edges are the crystal's own, and leave out the face's states in the gap.", "Layers, chains or molecules can stay where the learned potential left them, with forces under the limit, so the outer atoms' moves are unsure.", "The cut isn't flat, but goes round some atoms.", "The cut breaks 3.5 Ca–O (2.34 Å) bonds per nm², besides 13.9 H···O (1.77 to 1.91 Å) hydrogen bonds, for the two new faces together.", "The slab is bare and stoichiometric. A learned potential (PET-OMat) chose its cut and starting positions, from which r²SCAN+rVV10 relaxed it, with its middle held. A reconstruction may have been missed.", "The remaining notes are on the crystal's structure and ground state.", "The gap in r²SCAN+rVV10 is typically 20 to 30% too narrow, by our tests."], "caution": "Some of these results are doubtful; see the notes after them.", "structure": {"cell": {"a": 6.451, "b": 7.709, "c": 8, "alpha": 68.81, "beta": 68.27, "gamma": 74.08}, "sites": [["Ca", "2i", 0.0952, 0.501, 0.2366], ["H", "2i", 0.0873, 0.1766, 0.6062], ["H", "2i", 0.1525, 0.7513, 0.4205], ["H", "2i", 0.2106, 0.1952, 0.0451], ["H", "2i", 0.1781, 0.8999, 0.0422], ["H", "2i", 0.2625, 0.9954, 0.2731], ["H", "2i", 0.3063, 0.934, 0.4763], ["H", "2i", 0.3805, 0.982, 0.6937], ["H", "2i", 0.4078, 0.2663, 0.7043], ["H", "2i", 0.3975, 0.4197, 0.4464], ["H", "2i", 0.5083, 0.3243, 0.9939], ["B", "2i", 0.1244, 0.8219, 0.8435], ["B", "2i", 0.3499, 0.4991, 0.7926], ["O", "2i", 0.0138, 0.7068, 0.4422], ["O", "2i", 0.1186, 0.0944, 0.1175], ["O", "2i", 0.1522, 0.6461, 0.8058], ["O", "2i", 0.2061, 0.784, 0.006], ["O", "2i", 0.2412, 0.9692, 0.6814], ["O", "2i", 0.3016, 0.3845, 0.6995], ["O", "2i", 0.3557, 0.3832, 0.9857], ["O", "2i", 0.3619, 0.9123, 0.3503], ["O", "2i", 0.4319, 0.4363, 0.3124]], "relaxed_in": "r²SCAN+rVV10", "starting_structure": "a measured one from the Crystallography Open Database", "slab": {"atoms": 132, "thickness_A": 17.7, "surface_cell": {"a": 7.71, "b": 8.0, "gamma": 68.8}}}, "values": {"surface_energy_J_per_m2": 0.5, "ionisation_energy_eV": 6.82, "electron_affinity_eV": 0.93, "ionisation_energy_hse06_eV": 7.68, "electron_affinity_hse06_eV": 0.41, "gap_at_face_eV": 5.48, "filled_surface_states_above_valence_top_eV": 0.11, "empty_surface_states_below_conduction_bottom_eV": 0.29, "tensile_surface_stress_averaged_over_directions_N_per_m": 0.0, "outer_atoms_move_out_from_slab_middle_A": {"H": -0.27}}, "ground_state": {"method": "r²SCAN+rVV10", "program": "dft", "energy_above_hull_meV_per_atom": 0, "magnetic_order": "none"}, "notes_on_the_results": {"notes": ["The lowest of the face's empty states lies only 1.23 eV under the vacuum level, and so may reach well outside the face.", "Another cut of this face gives 0.56 J/m²."]}, "run_times": {"this_property": ["The learned potential PET-OMat, first guess at the structure, which DFT may not use (44 atoms): 13 s on 4 vCPUs (Intel Xeon).", "The learned potential PET-OMat, screening and relaxations of candidate slabs, 4 runs: from 4.5 min (at most 128 atoms, 1 face) to 15 min (at most 200 atoms, 7 faces) on 16 vCPUs (Intel Xeon), summing to 32 min.", "r²SCAN+rVV10 relaxation in a fixed cell, 10 runs (cell with vacuum): from 24 s (88 atoms, 6 k-points, 6 steps) to 79 s (132 atoms, 9 k-points, 9 steps) on 16 vCPUs (Intel Xeon), summing to 8.2 min.", "r²SCAN+rVV10 single point, 18 runs: from 7 s (44 atoms, 45 k-points) to 71 s (132 atoms, 9 k-points, cell with vacuum) on 16 vCPUs, summing to 7.0 min.", "r²SCAN+rVV10 single point with band energies, 7 runs: from 5 s (44 atoms, 3×3×3 k-mesh, bands at 1 k-point) to 1.7 min (132 atoms, 12 k-points, bands at 20 k-points, cell with vacuum) on 16 vCPUs (Intel Xeon), summing to 7.3 min.", "HSE06 single point with band energies (44 atoms, 3×3×3 k-mesh, bands at 1 k-point): 22 s on 16 vCPUs (Intel Xeon).", "HSE06 single point, 5 runs (88 atoms, 4 k-points, cell with vacuum): 53 to 67 s each on 16 vCPUs (Intel Xeon), summing to 5.1 min.", "Together these used 16 vCPU-hours.", "These runs were for 5 cuts of its faces together."]}}